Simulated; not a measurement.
{"formula": "TiIrAuZn", "space_group": "P4mm", "property": "Mössbauer parameters", "of": {"nucleus": "197Au"}, "method": {"name": "r²SCAN", "program": "dft", "known_error": "Those of linear gold(I) were 11 to 38% too small, and those of square-planar gold(III) up to 1.9 mm/s off, most of all where the measured one is near zero."}, "notes": ["Spin–orbit coupling is left out, which can move the gradients at and beside Ir and Au. In our tests it moved some heavy elements' by next to nothing, and Bi's in Bi₂Se₃ by over half.", "The line was fitted to shifts from −1.47 to +2.45 mm/s, so one outside that range may be further off."], "structure": {"cell": {"a": 2.95, "c": 7.034}, "sites": [["Ti", "1a", 0, 0, 0], ["Ir", "1b", 0.5, 0.5, 0.2225], ["Au", "1b", 0.5, 0.5, 0.7149], ["Zn", "1a", 0, 0, 0.4598]], "relaxed_in": "r²SCAN", "starting_structure": "a calculated one from the Alexandria database"}, "values": {"sites": {"Au": {"isomer_shift_mm_per_s": null, "quadrupole_splitting_mm_per_s": -0.37, "Vzz_1e21_V_per_m2": -3.47, "asymmetry": 0, "Vzz_axis": "along c"}}}, "ground_state": {"method": "r²SCAN", "program": "dft", "energy_above_hull_meV_per_atom": 53, "magnetic_order": "none"}, "notes_on_the_results": {"notes": ["The parameters are for atoms at rest. Velocities are for the γ ray of 77.3 keV. The splitting has the sign of eQVzz, for the ground level's tabulated quadrupole moment Q of +547 mb (Stone, IAEA, INDC(NDS)-0833, 2021).", "At Au the isomer shift comes out as +3.39 mm/s.", "By Löwdin's projections in the DFT code, Au's d orbitals hold 9.69 electrons, and dxy + dx²−y² − (dxz + dyz)/2 − dz² is +0.01, with z along the axis of Vzz. These counts move charge from anions to cations, so they compare only between sites with like neighbours, and to about 0.03 electron. A positive imbalance makes Vzz more positive, but uneven p orbitals, which aren't counted, often outweigh it.", "The isomer shift is against a source in Pt, from the density at the nucleus by a straight line that is fitted to the measured shifts of 12 sites. It misses those by nearly a fifth of their range, so the shift isn't given as a value."]}, "run_times": {"this_property": ["r²SCAN single point with electric field gradients (4 atoms, 15,884 k-points): 3.0 min on 4 vCPUs (Intel Xeon).", "r²SCAN single point with electric field gradients on a coarser k-mesh as a check (4 atoms, 6,272 k-points): 23 s on 4 vCPUs (Intel Xeon).", "r²SCAN single point (4 atoms, 3,388 k-points): 69 s on 4 vCPUs (Intel Xeon).", "Together these used 18 vCPU-minutes."]}}